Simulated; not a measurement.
{"formula": "BaZnF4", "space_group": "Cmc2_1", "property": "point defect", "of": {"defect": "Zn vacancy"}, "method": {"name": "HSE06 supercell at one k-point, with the atoms held where r²SCAN left them after a search in PBEsol, and corrected for its size", "program": "VASP 6.6.1, with our DFT code for the band gap and the permittivities, and pydefect 0.10.1 for the correction", "known_error": "This sort of defect wasn't checked systematically, but donors' levels deeper than 0.1 eV were 0.3 eV from measured ones on average, and anion vacancies' 0.5 eV; it binds localised holes less deeply than our study in r²SCAN, by up to 2 eV in the widest gaps."}, "notes": ["Charges from +2 to −2 were calculated, in a supercell of 48 atoms whose images lie 9.5 Å apart. There, at one mean-value k-point, away from Γ, VASP relaxed 29 defect structures with PBEsol, and then, with r²SCAN, the best at each charge that the defect held. A relaxation stops, often at its first step in the second functional, once it is predicted to gain under 4 meV more in the first or 8 meV in the second, and that gain is counted. One that runs out of steps may have up to 50 meV left. The size correction (after Kumagai and Oba) uses a static permittivity of 9.7 to 16.3 by axis.", "Only the nearest neighbours are listed, so longer bonds may be left out.", "The remaining notes are on the crystal's structure and ground state.", "The gap of a halide in r²SCAN is typically 25 to 35% too narrow, by our tests."], "caution": "Some of these results are doubtful; see the notes after them.", "values": {"host_band_gap_eV": 7.14, "stable_charges": [0, -2], "further_charges_may_be_stable": true, "transition_levels": [{"charges": "0/-2", "above_valence_band_eV": 0.87, "below_conduction_band_eV": 6.26}]}, "structure": {"cell": {"a": 4.212, "b": 14.497, "c": 5.823}, "sites": [["Ba", "4a", 0, 0.1463, 0], ["Zn", "4a", 0, 0.4122, 0.0375], ["F", "4a", 0, 0.0777, 0.5483], ["F", "4a", 0, 0.3012, 0.2394], ["F", "4a", 0, 0.3312, 0.767], ["F", "4a", 0, 0.4718, 0.3615]], "relaxed_in": "r²SCAN", "starting_structure": "a measured one from the Crystallography Open Database"}, "ground_state": {"method": "r²SCAN", "program": "our DFT code", "energy_above_hull_meV_per_atom": 2, "magnetic_order": "none"}, "notes_on_the_results": {"notes": ["VASP then ran HSE06 on three of the defect's structures and on the perfect cell, with the atoms held. Those are the states that were stable in r²SCAN or might become so, and the hybrid hasn't tested any other charge. The valence-band top is the perfect cell's highest level, moved by r²SCAN's step from its k-point to the true top, and the gap of 7.1 eV is HSE06's by our DFT code.", "As the Fermi level rises through the gap, the defect's charge goes from 0 to −2. (0/−2) lies 0.87 eV above the valence-band top and 6.26 eV below the conduction-band bottom. It takes more than one electron at once, but there the charge −1 lies 0.06 eV higher, so near that a negative U isn't shown. No positive state was found to be stable in the gap.", "Counting from the valence-band top, the study from r²SCAN's energies, in the same gap, has (0/−1) not settled; (−1/−2) at 2.29 eV. That study's energy at a charge of −1 isn't plain r²SCAN's, whose self-interaction tends to spread a carrier. The trapped hole's energy is taken from its orbital, as calculated in the same structure without that carrier.", "At a charge of −2, its 6 nearest F (at first 1.96 to 2.11 Å away) move by up to 0.4 Å outwards. At a charge of 0, one F atom nearby moves 1.3 Å towards the site, and then has 2 F at 1.66 to 1.82 Å, while one other F atom moves 0.9 Å.", "At a charge of 0, HSE06 leaves a force of 1.3 eV/Å, net of any in the perfect cell, on an atom, so that state might gain up to some tenths of an eV by relaxing. With self-interaction taken out, the study in r²SCAN traps a hole 2.29 eV from the valence-band top, at a charge of −1. Methods can differ by half an eV or more on such a carrier, even on one structure.", "At a charge of +2 and 0 at least one starting structure didn't settle, or rearranged the whole cell, and is left out. At a charge of 0 or above, the vacancy's holes can bond the anions around it in many ways. So further starting structures brought those anions together, or moved one towards the empty site. The most promising new structures, if any, were also relaxed in r²SCAN, and count where it finds them clearly lower. A still lower one isn't ruled out.", "HSE06 often makes so wide a gap too narrow, by a few tenths of an eV or, in the widest, by over 2 eV, so levels may lie further from one edge or both than is given, and one just inside the true gap may be missed."]}, "run_times": {"this_property": ["Our DFT code, r²SCAN single point (12 atoms, 48 k-points): 11 s on 4 vCPUs (AMD EPYC).", "Our DFT code, HSE06 single point with band energies (12 atoms, 36 k-points, bands at 3 k-points): 51 s on 16 vCPUs (AMD EPYC).", "Our DFT code, r²SCAN single point with band energies (12 atoms, 135 k-points, bands at 4 k-points): 13 s on 4 vCPUs (AMD EPYC).", "Our DFT code, r²SCAN DFPT Γ-point phonons, permittivity and Born charges with their ground state (12 atoms, 48 k-points, further k-points of its own for the field's response): 24 s on 16 vCPUs (AMD EPYC).", "pydefect, finite-size charge corrections, 25 runs: 2 to 3 s each on 4 vCPUs (AMD EPYC), summing to 54 s.", "Its runs, timed or not, include those on the perfect crystal, and the semilocal search for the defect's structures."]}}